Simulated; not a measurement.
{"formula": "ScPt5", "space_group": "Cmmm", "property": "Bader charges", "method": {"name": "r²SCAN, with Bader's analysis of the density", "program": "our DFT code", "known_error": "In our tests on over 100 crystals, our DFT code's and VASP's mean charges of an element differed by 0.01 e in the median, and by about 0.3 e at most, in perchlorates, where our DFT code's match a calculation with all the electrons."}, "notes": ["Sites are numbered by element in the order of the structure's list, and are given only where an element's atoms differ by 0.05 e or more.", "A Bader charge is not an oxidation state: in a salt it's usually smaller, and in an alloy it also counts how the atoms share the space.", "Our own script averages the atoms' charges, and gives any maximum of the density on a bond between two like atoms of a non-metal or metalloid to those atoms.", "Electrons between the atoms, as in an electride, count as an atom's unless the density has a maximum there.", "The values leave out spin–orbit coupling."], "structure": {"cell": {"a": 3.938, "b": 12.015, "c": 3.966}, "sites": [["Sc", "2a", 0, 0, 0], ["Pt", "2c", 0.5, 0, 0.5], ["Pt", "4i", 0, 0.3387, 0], ["Pt", "4j", 0, 0.1687, 0.5]], "relaxed_in": "r²SCAN", "starting_structure": "a calculated one from the Alexandria database"}, "values": {"mean_charges_e": {"Sc": 1.72, "Pt": -0.34}, "charges_of_unlike_sites_e": {"Pt1": -0.48, "Pt2": -0.32, "Pt3": -0.31}, "mean_basin_volumes_Å3": {"Sc": 8.9, "Pt": 17.0}}, "ground_state": {"method": "r²SCAN", "program": "our DFT code", "energy_above_hull_meV_per_atom": 6, "magnetic_order": "none"}, "run_times": {"this_property": ["Our DFT code, r²SCAN single point with Bader charges (6 atoms, 972 k-points): 23 s on 4 vCPUs (AMD EPYC)."]}}